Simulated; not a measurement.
{"formula": "Na2BiIO6", "space_group": "P2_1/c", "property": "spin–orbit splittings at the band edges", "method": {"name": "r²SCAN with spin–orbit coupling", "program": "dft", "known_error": "In our tests on 11 semiconductors with no atom heavier than tellurium, r²SCAN's split-off energies were typically 5% under the measured ones (in Carrier and Wei, arXiv:cond-mat/0403409), while its gaps are usually too narrow, and its spin splittings have had only one test against measurement (Sakano et al., arXiv:1205.3005)."}, "notes": ["The bands, and so the gap, were made self-consistent with spin–orbit coupling, with no atom moved.", "The crystal has an inversion, which with time reversal keeps every level twofold, so no band's spins are split.", "Coordinates of k are in the reciprocal axes of the conventional cell.", "The remaining notes are on the crystal's structure and ground state.", "With spin–orbit coupling a gap in r²SCAN is usually too narrow, so it needn't be nearer the real one than the gap without."], "values": {"r²SCAN_gap_without_the_coupling_eV": 2.12, "r²SCAN_gap_with_the_coupling_eV": 1.87, "valence_top_at": "zone-boundary point k = (0.5, 0.5, −0.5)", "conduction_bottom_at": "zone-boundary point k = (0.5, 0, −1)", "valence_spin_splitting_meV": 0, "valence_spin_splitting_coefficient_α_eV_Å": 0, "conduction_spin_splitting_meV": 0, "conduction_spin_splitting_coefficient_α_eV_Å": 0}, "structure": {"cell": {"a": 5.617, "b": 5.78, "c": 9.814, "beta": 124.91}, "sites": [["Na", "4e", 0.2575, 0.0465, 0.7461], ["Bi", "2a", 0, 0, 0], ["I", "2d", 0.5, 0, 0.5], ["O", "4e", 0.1725, 0.0479, 0.2798], ["O", "4e", 0.2734, 0.6745, 0.0487], ["O", "4e", 0.4014, 0.2291, 0.0653]], "relaxed_in": "r²SCAN", "starting_structure": "a calculated one from the Alexandria database"}, "ground_state": {"method": "r²SCAN", "program": "dft", "energy_above_hull_meV_per_atom": 0, "magnetic_order": "none"}, "notes_on_the_results": {"notes": ["Without the coupling, neither edge is a threefold level that lies clear of the other bands, so no split-off energy is given.", "The remaining notes are on the crystal's structure and ground state.", "Without spin–orbit coupling, a wide gap in r²SCAN of an oxide of Bi is typically within about 10% of the measured edge of absorption."]}, "run_times": {"this_property": ["r²SCAN+SOC single point with band energies (20 atoms, 36 k-points, with a search for the band edges over many further k-points): 21 s on 16 vCPUs (Intel Xeon)."]}}